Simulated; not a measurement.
{"formula": "NiV3O8", "space_group": "C2", "property": "altermagnetism and spin splitting", "method": {"name": "r²SCAN+U (U = 2.4 eV on Ni and 1 eV on V)", "program": "dft", "known_error": "Its classing of a given order agreed with a second analysis for all 137 antiferromagnets in our tests, so it is as sure as the calculated order and structure."}, "notes": ["The remaining notes are on the crystal's structure and ground state.", "In our tests on oxides, the gap in r²SCAN with a U missed measured ones by 0.5 eV on average, and was about as often too wide as too narrow.", "r²SCAN+U can choose the wrong magnetic order, or give one to a crystal that really has none."], "caution": "The crystal's structure or ground state is in some doubt; see the notes after the results.", "structure": {"cell": {"a": 8.132, "b": 7.558, "c": 7.542, "beta": 92.91}, "sites": [["Ni", "2a", 0, 0, 0], ["V", "2b", 0, 0.6321, 0.5], ["V", "4c", 0.1935, 0.327, 0.2481], ["O", "4c", 0.0666, 0.4998, 0.3257], ["O", "4c", 0.0772, 0.1556, 0.1871], ["O", "4c", 0.1679, 0.7672, 0.5732], ["O", "4c", 0.1999, 0.9001, 0.9188]], "relaxed_in": "r²SCAN+U (U = 2.4 eV on Ni and 1 eV on V)", "starting_structure": "a calculated one from the Alexandria database"}, "values": {"is_altermagnet": false, "largest_spin_moment_within_a_sphere_μB": 1.65}, "ground_state": {"method": "r²SCAN+U", "program": "dft", "energy_above_hull_meV_per_atom": 117, "magnetic_order": "antiferromagnetic"}, "notes_on_the_results": {"notes": ["In the calculated order, spins are parallel out to 4.69 Å, and opposed in all of the Ni–V1 pairs at 5.49 Å and in all of the Ni–Ni pairs at 5.55 Å. An element's sites are numbered as they come in the structure. The real crystal's pattern can be another.", "It isn't an altermagnet, since a translation takes one spin's atoms to the other's, which makes the two spins' bands the same at every k-point. None of the orders that were searched is one.", "The remaining notes are on the crystal's structure and ground state.", "Another structure of this formula, one from the Materials Project in space group Cm, lies 57 meV per atom below the crystal.", "In rougher runs, whose k-points may differ, another magnetic order has nearly the lowest one's energy, and a gap in r²SCAN+U that is about 0.4 eV narrower."]}}